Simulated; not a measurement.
{"formula": "WFe4Ru", "space_group": "F-43m", "property": "relaxed structure and formation energy", "method": {"name": "r²SCAN", "program": "dft", "known_error": "On magnetic metals in our tests, it missed measured formation enthalpies by 0.08 eV per atom and volumes by 2% on average. Its competing phases and elements may have used any of our builds. Put on one zero, their energies agreed within 0.13 meV per atom in nine of ten, but about one magnetic run in fifty ended in another state."}, "notes": ["A learned potential took the relaxation's first steps, and DFT finished it. No distortion of lower symmetry was looked for, except any that an order of spins or orbitals brings, so the crystal may be unstable against one.", "The values with spin–orbit coupling rest on a further run, with no atom moved and the spins started along c. All the others leave it out.", "The hull is built from a list of measured and predicted phases of these elements, in the same method. Most of those were relaxed by a learned potential and then loosely by DFT, which in a few left the potential's cell as it was.", "In our tests the cohesive energies of 22 transition metals missed by 0.4 eV per atom on average, and a compound carries its elements' errors in proportion.", "The states at the Fermi level are averaged over about 0.1 eV.", "The formation energy is relative to bcc W, ferromagnetic bcc Fe and hcp Ru.", "Our list of phases has no other structure of this formula, so none was compared.", "r²SCAN puts the magnetic metals Cr, Fe and Co too low in energy beside many of their compounds, so one that has been made can seem unstable, most of all where that element is among its competing phases. In our tests, the formation energies of CoSb, Co₂P, Zr₂Co, HfCo₂, FeGe, FeSi and Cr₃Si lay about 0.1 to 0.2 eV per atom above measured ones, but those of Pt's alloys with Cr or Fe (CrPt₃, FePt, FePt₃ and Fe₃Pt) lay about as far below.", "The magnetic orders were compared without spin–orbit coupling, which is strong on Ru, and can change which is lowest.", "r²SCAN can give a metal moments that are too large, or that the real one lacks, and can choose the wrong order."], "values": {"formation_energy_eV_per_atom": 0.133, "energy_above_hull_meV_per_atom": 144, "cohesive_energy_eV_per_atom": 5.35, "band_gap_eV": 0.0, "states_at_fermi_level_per_eV_per_atom": 1.03, "unenhanced_sommerfeld_coefficient_mJ_per_K2_per_mol_of_atoms": 2.42, "density_g_per_cm3": 11.25, "volume_Å3_per_atom": 12.51, "magnetic_order": "ferrimagnetic", "kind_of_order_is_decided_in_this_method": true, "net_moment_μB_per_formula_unit": 9.94, "formation_energy_with_spin_orbit_eV_per_atom": 0.135, "band_gap_with_spin_orbit_eV": 0.0, "states_at_fermi_level_with_spin_orbit_per_eV_per_atom": 1.02, "dimensions_of_bonding": 3, "is_polar": false, "nearest_neighbours_Å": {"Fe–Fe": 2.37, "Fe–Ru": 2.78, "W–Fe": 2.78}, "neighbours": {"W": "12 Fe at 2.78 Å and 4 Ru at 2.90 Å", "Fe": "6 Fe at 2.37 Å, 3 W at 2.78 Å and 3 Ru at 2.78 Å [icosahedron]", "Ru": "12 Fe at 2.78 Å and 4 W at 2.90 Å"}, "lowest_mixture_of_other_formulas": [{"formula": "Fe", "share_of_atoms": 0.667}, {"formula": "WRu3", "space_group": "P6_3/mmc", "share_of_atoms": 0.222, "formation_energy_eV_per_atom": -0.051, "structure_is_from": "the Materials Project"}, {"formula": "W", "share_of_atoms": 0.111}], "energy_above_that_mixture_meV_per_atom": 144}, "structure": {"cell": {"a": 6.696}, "sites": [["W", "4a", 0, 0, 0], ["Fe", "16e", 0.625, 0.625, 0.625], ["Ru", "4c", 0.25, 0.25, 0.25]], "relaxed_in": "r²SCAN", "before_relaxation": {"source": "a calculated one from the Alexandria database", "space_group": "F-43m", "cell": {"a": 6.625}, "sites": [["W", "4a", 0, 0, 0], ["Fe", "16e", 0.6248, 0.6248, 0.6248], ["Ru", "4c", 0.25, 0.25, 0.25]]}}, "run_times": {"relaxation_and_ground_state": ["The learned potential PET-OMat, first guess at the structure, which DFT may not use (6 atoms): 12 s on 4 vCPUs (AMD EPYC).", "r²SCAN single point (6 atoms, 5×5×5 k-mesh, spin-polarised): 10 s on 4 vCPUs (AMD EPYC).", "r²SCAN relaxation (6 atoms, 8×8×8 k-mesh, spin-polarised, 7 steps): 18 s on 4 vCPUs (AMD EPYC).", "r²SCAN relaxation, 2 runs (spin-polarised): 16 s (6 atoms, 8×8×8 k-mesh, 7 steps) and 25 s (12 atoms, 256 k-points, 8 steps) on 16 vCPUs (AMD EPYC).", "r²SCAN single point, 11 runs: from 6 s (6 atoms, 432 k-points, light settings) to 29 s (12 atoms, 216 k-points, spin-polarised, light settings) on 4 vCPUs (AMD EPYC), summing to 3.1 min.", "r²SCAN single point (12 atoms, 784 k-points, spin-polarised): 23 s on 16 vCPUs (AMD EPYC).", "r²SCAN single point with band energies (6 atoms, 11×11×11 k-mesh, bands at 108 k-points, spin-polarised): 23 s on 4 vCPUs (AMD EPYC).", "r²SCAN single point with density of states (6 atoms, 6×6×6 k-mesh, 12×12×12 k-mesh for the density of states, spin-polarised): 17 s on 4 vCPUs (AMD EPYC).", "r²SCAN+SOC single point with density of states (6 atoms, 6×6×6 k-mesh, 12×12×12 k-mesh for the density of states): 22 s on 16 vCPUs (AMD EPYC).", "Together these used 41 vCPU-minutes."]}}